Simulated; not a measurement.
{"formula": "LiSr2InBr6", "space_group": "R3", "property": "refractive index and optical absorption", "method": {"name": "r²SCAN+rVV10 by independent particles, moved to HSE06's gap, without excitons, local fields, phonons or spin–orbit coupling", "program": "dft", "known_error": "In our tests on 54 crystals with direct gaps over 1.2 eV, it missed the refractive index measured below the gap by 3% on average, while Abbe numbers were about a quarter too high, and absorption near the edge was often only half the measured."}, "notes": ["The onsets rest on HSE06's gap, which is too narrow in such halides, and leave out excitons, which lower a real edge and so take back part of that error. In our tests on five, that gap lay from 1.5 eV under the measured edge of absorption to 0.3 above it.", "Coordinates of k are in the reciprocal axes of the conventional cell.", "The remaining notes are on the crystal's structure and ground state.", "The gap of a halide in r²SCAN+rVV10 is typically 25 to 35% too narrow, by our tests."], "structure": {"cell": {"a": 7.565, "c": 20.488}, "sites": [["Li", "3a", 0, 0, 0], ["Sr", "3a", 0, 0, 0.1948], ["Sr", "3a", 0, 0, 0.6811], ["In", "3a", 0, 0, 0.4865], ["Br", "9b", 0.0258, 0.3497, 0.5983], ["Br", "9b", 0.0555, 0.6891, 0.7563]], "relaxed_in": "r²SCAN+rVV10", "starting_structure": "a calculated one from the Alexandria database"}, "values": {"refractive_index_at_long_wavelengths": 1.86, "electronic_permittivity": 3.44, "refractive_index_at_589_nm": 1.91, "refractive_index_at_589_nm_by_polarisation": {"across c": 1.92, "along c": 1.91}, "birefringence_at_long_wavelengths": 0.013, "birefringence_at_589_nm": 0.009, "abbe_number": 20, "onset_of_direct_absorption_at_1_per_μm_eV": 4.05, "onset_above_band_gap_eV": 0.04, "onset_of_direct_absorption_at_10_per_μm_eV": 4.39, "direct_absorption_at_589_nm_per_μm": 0, "efficiency_of_an_ideal_solar_cell_0.5_μm_thick_by_direct_absorption_percent": 0.0}, "ground_state": {"method": "r²SCAN+rVV10", "program": "dft", "energy_above_hull_meV_per_atom": 81, "magnetic_order": "none"}, "notes_on_the_results": {"notes": ["Every transition is moved up by 0.51 eV, which makes the least direct gap 4.04 eV, as in HSE06. The band gap in HSE06 is 4.01 eV, and without phonons nothing is absorbed between the two.", "The transition across r²SCAN+rVV10's least direct gap, at the zone-boundary point k = (0, 0, 1.5), is allowed: its Kane energy 2|p|²/m is 1.08 eV, as a mean over polarisations (0.00 across c and 3.2 along c).", "Some polarisation reaches 1 per μm at 4.04 eV, and at 4.38 eV all of them do, a spread of 0.35 eV. By axis, it is first reached at 4.38 eV across c and 4.04 eV along c.", "Up to 11 eV, the mean ε₂, smoothed by 0.1 eV, has peaks of 3.2 at 4.7 eV, 4.8 at 6.4 eV, 4.7 at 7.8 eV and 3.7 at 8.8 eV."]}, "run_times": {"this_property": ["HSE06 single point with band energies (10 atoms, 16 k-points, bands at 3 k-points): 16 s on 16 vCPUs (Intel Xeon).", "r²SCAN+rVV10 single point with independent-particle optics (10 atoms, 4×4×4 k-mesh, 108 bands, k·p interpolation between the k-points): 65 s on 4 vCPUs (Intel Xeon).", "r²SCAN+rVV10 single point with independent-particle optics (10 atoms, 4×4×4 k-mesh, 1 k-point for the optics, 38 empty bands): 63 s on 4 vCPUs (Intel Xeon).", "Together these used 13 vCPU-minutes."]}}